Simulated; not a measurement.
{"fragment": "Al(CH3)F2", "formula": "AlCH3F2", "face": "Rh(211)", "about": "Part of a network of reactions for the thermal atomic layer deposition of Rh on itself. The slab was cut from the crystal at rev-vdW-DF2's lattice (a = 3.811 Å), and is 8.4 Å thick, with its lowest 50% of atoms held. It has (111) terraces three atoms wide, between (100) steps. In rev-vdW-DF2's tests of this slab with Cl, CO and an adatom, a finer k-mesh than the energies' moved an energy of adsorption by up to 0.02 eV (1.3%), a wider cell (where the site was the same) by 0.006 eV (0.4%), and more held layers by 0.03 eV (1.7%), where the percentages are of those energies' mean size. The clean slab has no moment in rev-vdW-DF2, but r²SCAN+rVV10 has a magnetic state that is 2 meV an atom lower, which isn't used.", "method": "Plane-wave PAW DFT. rev-vdW-DF2 made the structures and vibrations, from starts that learned potentials proposed, and r²SCAN+rVV10, optB88-vdW and RPBE are single points on those structures. optB88-vdW is close kin to rev-vdW-DF2, so their agreement shows little, and RPBE has no dispersion, so it binds large fragments too weakly. A star marks what is adsorbed. Each fragment is alone in its cell on a clean face, where a film that grows is crowded and rough. Energies are electronic, with no zero-point energy unless they say so. The slab is Rh72, with its lowest 36 atoms held, in a cell of 1.07 nm² by 25 Å, with a dipole correction. Its k-mesh is 2×2 shifted for structures and 3×3 for energies, which are extrapolated from a Gaussian smearing of 0.2 eV. Each energy had a search for lower electronic states. rev-vdW-DF2's also tested for a magnet, and the other methods have spin only where it found one. Free molecules and solids were relaxed in rev-vdW-DF2 too, in cells and meshes of their own, and each method has one cutoff for them and the slab. Atoms count as bonded within 1.22 times the sum of their covalent radii plus 0.1 Å, and hollows of different stacking aren't told apart. Wavenumbers are with the slab held still, so by the reduced mass the stretch of a bond to one of its atoms is too low, by up to about half where that atom is much the lighter.", "search": "The learned potential PET-MAD relaxed 112 starts, which were made by docking it at random sites. It then tried 64 changes to the lowest. Another learned potential relaxed 144 more starts. DFT relaxed 5 of the proposed structures.", "known_errors": ["Against 9 binding energies of H, O and small molecules on Ru, Rh and Ir, derived from measurements, the mean absolute error was 0.33 eV (29% of the mean size) in rev-vdW-DF2, 0.49 (43%) in r²SCAN+rVV10, 0.33 (29%) in optB88-vdW and 0.29 (25%) in RPBE. In rev-vdW-DF2, all of them were too strong. RPBE's error is mostly that of NH₃ and two alkanes, which it binds too weakly or not at all. In rev-vdW-DF2, 7 differences between them of over 0.2 eV (0.61 on average) were 25% off, and 100% had the right sign. So rev-vdW-DF2 missed our pass mark (0.2 eV and 25%, with differences under 50% off and 85% right in sign). Trends between faces are barely tested. No measured case had a halogen, a precursor or a large ligand, or was on Mo or a compound.", "In all 26 whole reactions that were checked against tabulated enthalpies (of metal halides, carbonyls and RuO₄), all four methods put the way from the gaseous precursor to the film too far uphill, by a mean 1.6 to 1.9 eV a molecule (47% to 57% of the mean size). Their spread doesn't show this error, and how it's shared among the steps is unknown.", "A random 75 early fragments were searched again, about three times as hard and from another seed. In rev-vdW-DF2 that found a state over 0.1 eV lower (3% of a mean formation energy) in 6 of them, by at most 0.8 eV. The larger ones among them had had about 50 to 65 starts on PET-MAD, where later ones have 112."], "first_starts_that_became_something_else_on_PET-MAD": {"AlF2* + CH3*": 57}, "adsorption_energy_eV": {"reaction": "Al(CH3)F2(g) → Al(CH3)F2*", "rev-vdW-DF2": -1.86, "r²SCAN+rVV10": -2.3, "optB88-vdW": -1.86, "RPBE": -1.04, "range": "1.26 eV, 71% of their mean size (0.44 eV without RPBE)", "signs": "agree"}, "formation_energy_eV": {"reaction": "Al(solid) + CH4(g) + 2 HF(g) → Al(CH3)F2* + 1.5 H2(g)", "rev-vdW-DF2": -3.92, "r²SCAN+rVV10": -4.32, "optB88-vdW": -4.2, "RPBE": -2.91, "range": "1.41 eV, 37% of their mean size (0.40 eV without RPBE)", "signs": "agree"}, "desorption": {"about": "Whole, by detailed balance with an ideal gas, assuming that every collision sticks with no barrier, on 15 sites a nm². It may react sooner. The adsorbate's atoms vibrate harmonically on a rigid slab, with imaginary modes and those under 50 cm⁻¹ raised to that, which understates the entropy of what is loosely bound.", "°C": [200, 300, 400], "rev-vdW-DF2_zero_point_change_on_adsorbing_eV": 0.0, "free_energy_of_adsorption_at_10_Pa_eV": {"rev-vdW-DF2": [-0.59, -0.33, -0.08], "r²SCAN+rVV10": [-1.02, -0.77, -0.52], "optB88-vdW": [-0.59, -0.33, -0.08], "RPBE": [0.24, 0.49, 0.75]}, "log10_rate_constant_per_s": {"rev-vdW-DF2": [-2.3, 1.0, 3.3], "r²SCAN+rVV10": [-6.9, -2.8, 0.0], "optB88-vdW": [-2.3, 1.0, 3.3], "RPBE": [6.5, 8.3, 9.5], "range": [13.4, 11.1, 9.5], "range_without_RPBE": [4.6, 3.8, 3.3]}}, "in_rev-vdW-DF2": {"bonded": "Al to 3 Rh; C to 1 Rh; F to 1 Rh", "bonds_to_the_slab_Å": {"Al1–Rh(s)": [2.45, 2.55, 2.82], "C2–Rh(s)": [2.13], "F7–Rh(s)": [2.34]}, "own_bonds_Å": {"Al1–C2": 2.36, "C2–H3": 1.1, "C2–H4": 1.1, "C2–H5": 1.11, "Al1–F6": 1.67, "Al1–F7": 1.73}, "bader_charge_e": 0.36, "bader_charges_e": {"Al1": 2.34, "C2": -0.35, "H3": 0.05, "H4": 0.02, "H5": -0.01, "F6": -0.87, "F7": -0.83}, "work_function_eV": {"clean": 5.15, "with_it": 5.54}, "d_band_centre_of_the_bonded_atoms_when_clean_eV": -1.69, "largest_move_of_a_slab_atom_Å": 0.09, "wavenumbers_cm-1": "57 62 74 96 119 157 168 194 203 308 436 627 640 712 812 1213 1353 1398 2859 2914 3006", "poses_and_their_eV_above_it_on_the_structures_mesh": [["Al to 3 Rh; C to 1 Rh; F to 1 Rh", 0.0], ["Al to 4 Rh; C to 1 Rh; F to 1 Rh", 0.1], ["Al to 3 Rh; C to 1 Rh; F to 1 Rh", 0.3]], "structure_Å": "Al1 0.00 0.00 1.72; C2 2.23 0.65 2.14; H3 2.44 1.72 2.22; H4 3.18 0.08 2.23; H5 1.66 0.35 3.04; F6 -0.27 -1.25 2.79; F7 -0.66 1.51 2.25; Rh(s) -0.73 -0.35 -0.69; Rh(s) 1.75 0.45 0.07; Rh(s) -0.42 2.23 0.04"}, "doubts": ["Some of these results are doubtful; see the notes after them."], "notes_on_the_results": {"doubts": ["In DFT 2 of its 5 starts didn't stay whole, and the lowest of those became AlF2* + CH3*, so this minimum may be a high and short-lived one, whose energy is no guide to how strongly the face binds it."]}, "run_times": ["a search for a fragment's poses with the learned potential PET-MAD (79 atoms): 1,555 s on 16 vCPUs (Intel Xeon).", "relaxations with a learned potential, and not DFT (79 atoms): 21 s on one shared H100.", "rev-vdW-DF2 relaxation of a slab, 6 runs (72 to 79 atoms): 34 to 512 s each on 16 vCPUs (AMD EPYC, Intel Xeon).", "rev-vdW-DF2 single point on a slab, with a search for lower electronic states, 3 runs (72 to 79 atoms): 25 to 414 s each on 16 vCPUs (AMD EPYC).", "r²SCAN+rVV10 single point on a slab, with a search for lower electronic states, 2 runs (72 to 79 atoms): 122 to 387 s each on 16 vCPUs (AMD EPYC, Intel Xeon).", "optB88-vdW single point on a slab, with a search for lower electronic states, 2 runs (72 to 79 atoms): 38 to 148 s each on 16 vCPUs (AMD EPYC, Intel Xeon).", "RPBE single point on a slab, with a search for lower electronic states, 2 runs (72 to 79 atoms): 29 to 173 s each on 16 vCPUs (AMD EPYC, Intel Xeon).", "rev-vdW-DF2 force constants of an adsorbate by finite differences in the DFT code, 2 runs (79 atoms): 585 to 762 s each on 16 vCPUs (AMD EPYC, Intel Xeon)."]}